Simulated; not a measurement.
{"material": "HfO2 with Ta on 12.5% of the cation sites and compensating vacancies on 3.12% of the cation sites, stress-free", "series": ["Fluorite oxides with 4 Ta on cation sites and 1 cation vacancy, in a cell of 32 formula units, stress-free: the host changes", "HfO2 with 4 X on cation sites and 1 cation vacancy, in a cell of 32 formula units, stress-free: the element X changes"], "method": "Plane-wave PAW DFT in our DFT code, with static nuclei, in a neutral periodic cell of 32 formula units, Hf27Ta4O64. Structures were searched with the learned potential PET-MAD, which also proposed the steps, and relaxed on r²SCAN+rVV10's forces at the k-point (¼, ¼, ¼). Values in r²SCAN, PBEsol and LDA are each relaxed again in that functional, on its own lattice, and HSE06's are single points on the r²SCAN+rVV10 structures. Energies, gaps and charges are taken on four k-points that include Γ, after a search for lower electronic states, which also tries spin in the main method, and in the others if the gap is narrow. A gap is between the last filled and the first empty level there, a defect's included. The smooth cutoff is centred at 570 eV, or 510 eV in HSE06. The cell's edges are free and its angles held. The polar phase's long axis is a, its polar and spacer layers alternate along b, and its polar axis is c. Space groups are those of the pure oxides. The starting state was tested for a plateau by relaxing its atoms further, towards 0.001 eV/Å, and then its cell if they moved, and any fall of over 0.5 meV per formula unit was kept. The reversed states and any minimum on a route weren't tested so. The cations are in one fixed quasi-random arrangement. Coordinations are Hoppe's effective ones, with their weighted bond lengths. The dopants' and vacancies' sites aren't searched again in the reversed state, so it can differ in energy. Uniform reversal is a climbing elastic band on which the rows of anions along c are held in step, as is the ions' net shift along a and b. The atoms are otherwise free. A barrier is its top over the starting state. That top wasn't tested for a second unstable direction, so a lower way may lie beside it. The polarisation is half the charge that a reversal moves along c, by Berry phases. Those phases, and the images' and the reversed state's energies, are at (¼, ¼, ¼). The steepest slope is the field along c at which the band's own path would run downhill throughout. Nothing is relaxed in a field, so it only estimates the intrinsic coercive field. Real films switch by nuclei and moving walls, at lower fields. The free path holds no atoms, and its barrier depends on the cell's size. It was searched with PET-MAD, on which its way between the saddles rests. The other methods have only the saddle that is highest in the main one.", "known_errors": ["The checks against measurements give mean differences, for r²SCAN+rVV10 unless another method is named. Our marks were set beforehand. A value's is in brackets, and changes between compositions or stresses have to be within 50% of their size, with 80% going the right way.", "The polarisation by the tetragonal route, against spontaneous ones inferred from Y-doped HfO2 films: 12% off on 3 values (mark 20%). This met our marks.", "That polarisation, against √3 times the remanent one of (111) HfO2 films with Ce, Y or Zr: 2.1 times as large on 5 values (mark 20%); the changes are 46% off; 2 of 2 go the right way. This missed our marks. A remanent value counts only the part of a film that is polar and switches.", "The steepest slope of a uniform reversal's energy against its polarisation, on the route where it's least, against the coercive fields along c of (111) HfO2 films with Ce, Y or Zr: 7.7 times as large on 5 values (mark 50%). This missed our marks. Films switch by nuclei and moving walls.", "Barriers have no measured values. Other dopants weren't checked, nor the effects of vacancies or strain.", "VASP's r²SCAN+rVV10 differs by 4% on 22 barriers (of 74 meV per formula unit on average).", "In undoped crystals, on 24 barriers (of 106 meV per formula unit on average), the differences from the RPA are 5% for r²SCAN+rVV10, 7% for r²SCAN, 5% for PBEsol, 9% for LDA and 12% for HSE06.", "The free path is searched twice, the second time harder, and the lower sound one is kept. ", "Our DFT code warns that the Berry phases' mesh is coarse, but 2×2×4 k-points changed 15 polarisations by 0.3% at most.", "Another quasi-random arrangement of the dopants changed 48 uniform barriers by 11% on average, and 37 meV per formula unit at most."], "starting_state": {"r²SCAN+rVV10": {"a_b_c_A": [5.216, 4.993, 5.034], "volume_per_cation_site_A3": 32.77, "by_element": {"Ta": {"coordination": 6.4, "bond_A": 2.035, "bader_charge_e": 3.04}, "Hf": {"coordination": 6.7, "bond_A": 2.127, "bader_charge_e": 2.73}, "O": {"coordination": 3.3, "bond_A": 2.112, "bader_charge_e": -1.34}}, "mean_anion_shifts_from_fluorite_A": {"tetragonal_along_a": 0.354, "polar_along_c": 0.292, "antipolar_along_c": 0.297}}, "gap_eV": {"r²SCAN+rVV10": 4.02, "HSE06": 5.16}}, "uniform_reversal": {"by the tetragonal structure": {"motion": "The threefold oxygens go back through their fluorite sites, and the same layers end polar.", "barrier_meV_per_formula_unit": {"r²SCAN+rVV10": 74.9, "r²SCAN": 70.2, "PBEsol": 70.3, "LDA": 71.9, "HSE06": 65.2}, "polarisation_uC_per_cm2": {"r²SCAN+rVV10": 56.1, "r²SCAN": 53.3, "PBEsol": 56.3, "LDA": 59.7}, "steepest_slope_as_a_field_there_and_back_MV_per_cm": {"r²SCAN+rVV10": [14.9, 12.6], "r²SCAN": [12.2, 12.2], "PBEsol": [14.8, 11.8], "LDA": [16.8, 16.1]}, "reversed_state's_energy_meV_per_formula_unit": {"r²SCAN+rVV10": 3.6, "r²SCAN": 3.2, "PBEsol": 3.3, "LDA": 3.8}, "r²SCAN+rVV10": {"tetragonal_minimum": "a distorted one, in which only 52% of the Hf and Zr that could have eight bonds keep them", "anions'_mean_travel_against_the_cations_A": 0.588, "effective_charge_of_an_anion_over_that_travel_e": -1.95, "images": {"charge_switched_uC_per_cm2": [0.0, 19.2, 30.7, 40.2, 50.8, 57.9, 66.4, 74.5, 85.7, 95.9, 104.9, 112.2], "energy_meV_per_formula_unit": [0.0, 15.8, 46.5, 67.7, 74.9, 63.6, 50.3, 58.6, 65.3, 57.4, 36.7, 13.9, 3.6], "largest_force_left_eV_per_A": 0.06}}, "top": {"r²SCAN+rVV10": {"a_b_c_A": [5.213, 5.038, 5.046], "volume_per_cation_site_A3": 33.13, "by_element": {"Ta": {"coordination": 5.7, "bond_A": 1.997, "bader_charge_e": 3.03}, "Hf": {"coordination": 6.3, "bond_A": 2.117, "bader_charge_e": 2.73}, "O": {"coordination": 3.0, "bond_A": 2.099, "bader_charge_e": -1.34}}, "mean_anion_shifts_from_fluorite_A": {"tetragonal_along_a": 0.314, "polar_along_c": 0.076, "antipolar_along_c": 0.079}}, "gap_eV": {"r²SCAN+rVV10": 4.22, "HSE06": 5.38}}}, "with the layers changing roles": {"motion": "The spacer layers turn polar as the polar ones turn into spacers. Halfway is the Pbcn structure, or the tetragonal one where the antipolar shift vanishes.", "barrier_meV_per_formula_unit": {"r²SCAN+rVV10": 63.6, "PBEsol": 63.1, "HSE06": 25.1}, "HSE06_along_the_band": {"about": "The r²SCAN+rVV10 top is image 4, where the start is 0. HSE06 was run on each inner image whose r²SCAN+rVV10 energy over the start is positive and exceeds 80% of HSE06's at that top, and its highest counts as its top. Its own path wasn't relaxed.", "energy_by_image_meV_per_formula_unit": {"2": 18.7, "3": 25.1, "4": 18.8, "5": -7.7, "6": -31.1, "7": -17.3, "8": 2.6, "9": 16.6, "10": 18.5}}, "polarisation_uC_per_cm2": {"r²SCAN+rVV10": 54.7, "r²SCAN": 52.2, "PBEsol": 55.0, "LDA": 58.2}, "steepest_slope_as_a_field_there_and_back_MV_per_cm": {"r²SCAN+rVV10": [11.3, 16.3], "r²SCAN": [13.9, 24.0], "PBEsol": [11.4, 17.1], "LDA": [15.7, 18.6]}, "reversed_state's_energy_meV_per_formula_unit": {"r²SCAN+rVV10": -9.2, "r²SCAN": -10.4, "PBEsol": -8.1, "LDA": -6.5}, "antipolar_shift_near_halfway_A": {"r²SCAN+rVV10": 0.4, "r²SCAN": 0.41, "PBEsol": 0.4, "LDA": 0.38}, "r²SCAN+rVV10": {"anions'_mean_travel_against_the_cations_A": 0.578, "effective_charge_of_an_anion_over_that_travel_e": -1.94, "images": {"charge_switched_uC_per_cm2": [0.0, 10.1, 21.5, 32.7, 41.2, 50.2, 54.0, 59.3, 65.2, 71.5, 85.0, 98.6, 109.4], "energy_meV_per_formula_unit": [0.0, 12.7, 38.9, 58.3, 63.8, 52.2, 38.8, 45.9, 56.9, 61.6, 45.4, 7.4, -9.2], "largest_force_left_eV_per_A": 0.05}}, "top": {"r²SCAN+rVV10": {"a_b_c_A": [5.502, 4.968, 5.108], "volume_per_cation_site_A3": 34.91, "by_element": {"Ta": {"coordination": 5.7, "bond_A": 1.99, "bader_charge_e": 3.04}, "Hf": {"coordination": 5.8, "bond_A": 2.084, "bader_charge_e": 2.74}, "O": {"coordination": 2.8, "bond_A": 2.069, "bader_charge_e": -1.34}}, "mean_anion_shifts_from_fluorite_A": {"tetragonal_along_a": 0.491, "polar_along_c": 0.085, "antipolar_along_c": 0.33}}, "gap_eV": {"r²SCAN+rVV10": 4.41, "HSE06": 5.55}}}, "across the cation planes": {"motion": "The threefold oxygens go on through a plane of cations, by the Pbcm structure. That moves charge the opposite way to the other two routes.", "barrier_meV_per_formula_unit": {"r²SCAN+rVV10": 162.3, "r²SCAN": 174.1, "PBEsol": 161.0, "LDA": 157.9, "HSE06": 188.4}, "polarisation_uC_per_cm2": {"r²SCAN+rVV10": 67.8, "r²SCAN": 69.6, "PBEsol": 67.6, "LDA": 66.5}, "steepest_slope_as_a_field_there_and_back_MV_per_cm": {"r²SCAN+rVV10": [19.8, 21.8], "r²SCAN": [20.6, 22.7], "PBEsol": [20.9, 22.5], "LDA": [21.6, 22.6]}, "reversed_state's_energy_meV_per_formula_unit": {"r²SCAN+rVV10": -2.9, "r²SCAN": -3.3, "PBEsol": -2.7, "LDA": -2.0}, "r²SCAN+rVV10": {"anions'_mean_travel_against_the_cations_A": 0.678, "effective_charge_of_an_anion_over_that_travel_e": -2.04, "images": {"charge_switched_uC_per_cm2": [0.0, 8.2, 18.6, 32.7, 50.4, 72.3, 91.3, 106.8, 119.2, 128.1, 135.5], "energy_meV_per_formula_unit": [0.0, 10.5, 43.5, 99.9, 148.7, 162.0, 143.1, 88.5, 34.9, 6.4, -2.9], "largest_force_left_eV_per_A": 0.03}}, "top": {"r²SCAN+rVV10": {"a_b_c_A": [5.222, 4.925, 4.986], "volume_per_cation_site_A3": 32.06, "by_element": {"Ta": {"coordination": 6.1, "bond_A": 2.035, "bader_charge_e": 3.03}, "Hf": {"coordination": 6.3, "bond_A": 2.116, "bader_charge_e": 2.72}, "O": {"coordination": 3.1, "bond_A": 2.095, "bader_charge_e": -1.34}}, "mean_anion_shifts_from_fluorite_A": {"tetragonal_along_a": 0.376, "polar_along_c": 0.649, "antipolar_along_c": 0.649}}, "gap_eV": {"r²SCAN+rVV10": 4.18, "HSE06": 5.31}}}}, "easiest_uniform_route": {"r²SCAN+rVV10": "with the layers changing roles", "PBEsol": "with the layers changing roles", "LDA": "by the tetragonal structure", "HSE06": "with the layers changing roles"}, "lowest_free_path_found": {"search": "PET-MAD relaxed 14 paths, towards 3 reversed states. The one that was kept, by its r²SCAN+rVV10 top, began as the route by the tetragonal structure, taken as a moving front. It has 2 high summits in PET-MAD, of which r²SCAN+rVV10 refined 1.", "barrier_meV_per_formula_unit": {"r²SCAN+rVV10": 53.6, "PBEsol": 49.3, "LDA": 50.8}, "r²SCAN+rVV10": {"barrier_eV_per_cell": 1.72, "barrier_over_the_lowest_uniform_one": 0.84, "rows_of_oxygen_at_the_top": {"under a fifth of the way": 0, "on their way": 8, "over four fifths of the way": 0}}, "top": {"r²SCAN+rVV10": {"a_b_c_A": [5.185, 5.045, 5.045], "volume_per_cation_site_A3": 32.99, "by_element": {"Ta": {"coordination": 5.6, "bond_A": 1.988, "bader_charge_e": 3.02}, "Hf": {"coordination": 6.6, "bond_A": 2.129, "bader_charge_e": 2.74}, "O": {"coordination": 3.1, "bond_A": 2.109, "bader_charge_e": -1.34}}, "mean_anion_shifts_from_fluorite_A": {"tetragonal_along_a": 0.293, "polar_along_c": 0.008, "antipolar_along_c": 0.031}}, "gap_eV": {"r²SCAN+rVV10": 4.02, "HSE06": 5.17}}}, "changes": {"from": "HfO2, stress-free", "the barrier to uniform reversal by the tetragonal structure, in meV per formula unit": {"r²SCAN": -14.4, "PBEsol": -9.5, "LDA": -7.0, "HSE06": -15.0, "methods_agree_on_the_sign": "yes"}, "the barrier to uniform reversal with the layers changing roles, in meV per formula unit": {"HSE06": -26.9, "methods_agree_on_the_sign": "yes"}, "the barrier to uniform reversal across the cation planes, in meV per formula unit": {"r²SCAN+rVV10": -5.4, "r²SCAN": -7.9, "PBEsol": -9.5, "LDA": -8.3, "HSE06": -11.7, "methods_agree_on_the_sign": "yes"}, "the barrier on the lowest free path found, in meV per formula unit": {"methods_agree_on_the_sign": "yes among these, but there is no value in r²SCAN", "note": "The two paths lead to different reversed states, by different routes, which the methods can rank differently."}, "the polarisation that reverses by the tetragonal structure, in μC/cm²": {"r²SCAN+rVV10": 2.2, "r²SCAN": 1.1, "PBEsol": 1.9, "LDA": 2.8, "methods_agree_on_the_sign": "yes"}, "the polarisation that reverses across the cation planes, in μC/cm²": {"r²SCAN+rVV10": -0.4, "r²SCAN": 0.3, "PBEsol": -0.1, "LDA": -0.9, "methods_agree_on_the_sign": "too close to tell"}}, "r²SCAN+rVV10_structure_at_the_top_with_the_layers_changing_roles": {"cell_A": [[11.005, 0.0, 0.0], [0.0, 9.936, 0.0], [0.0, 0.0, 10.216]], "fractional_positions": {"Ta": "0.0383 0.9896 0.0188; 0.2247 0.5188 0.2461; 0.5373 0.5037 0.5185; 0.4665 0.7528 0.7799", "Hf": "0.0252 0.0037 0.5100; 0.9790 0.2457 0.2611; 0.9725 0.2460 0.7647; 0.0227 0.5067 0.0114; 0.0342 0.4981 0.5140; 0.9755 0.7342 0.2542; 0.9751 0.7524 0.7692; 0.2320 0.0011 0.2664; 0.2191 0.9971 0.7710; 0.2764 0.2484 0.0184; 0.2679 0.2483 0.5141; 0.2274 0.5002 0.7711; 0.2806 0.7491 0.5142; 0.5240 0.0046 0.0226; 0.5269 0.9983 0.5122; 0.4782 0.2544 0.2706; 0.4703 0.2426 0.7611; 0.5089 0.5121 0.0044; 0.4651 0.7411 0.2485; 0.7280 0.9969 0.2645; 0.7221 0.0052 0.7651; 0.7723 0.2497 0.0157; 0.7784 0.2434 0.5103; 0.7204 0.5052 0.2558; 0.7313 0.4985 0.7693; 0.7626 0.7469 0.0147; 0.7864 0.7476 0.5145", "O": "0.1650 0.1180 0.1134; 0.0945 0.1315 0.3701; 0.1601 0.1228 0.6195; 0.0766 0.1194 0.8714; 0.0758 0.3934 0.1752; 0.1860 0.4001 0.4136; 0.0796 0.3836 0.6734; 0.1726 0.3910 0.9323; 0.1365 0.6308 0.1270; 0.0884 0.6197 0.3634; 0.1807 0.6107 0.6095; 0.0834 0.6153 0.8546; 0.0691 0.9003 0.1863; 0.1821 0.8973 0.4342; 0.0741 0.8910 0.6753; 0.1653 0.8973 0.9316; 0.4167 0.1377 0.1192; 0.3417 0.1326 0.3684; 0.4099 0.1201 0.6146; 0.3311 0.1263 0.8669; 0.3147 0.3593 0.1872; 0.4351 0.3685 0.4380; 0.3232 0.3547 0.6766; 0.4233 0.3522 0.9278; 0.3897 0.5980 0.1287; 0.3244 0.6298 0.3583; 0.4362 0.6339 0.6016; 0.3672 0.6037 0.8492; 0.3384 0.8704 0.1906; 0.4325 0.8489 0.4326; 0.3224 0.8448 0.6917; 0.4356 0.8600 0.9233; 0.6663 0.1209 0.1167; 0.5919 0.1249 0.3660; 0.6592 0.1253 0.6164; 0.5811 0.1223 0.8668; 0.5694 0.3954 0.1707; 0.6779 0.3920 0.4246; 0.5732 0.3963 0.6800; 0.6709 0.3995 0.9316; 0.6388 0.6357 0.1198; 0.5786 0.6146 0.3685; 0.6806 0.6067 0.6064; 0.5957 0.6413 0.8634; 0.5789 0.8904 0.1783; 0.6819 0.8920 0.4308; 0.5698 0.8814 0.6792; 0.6784 0.9005 0.9301; 0.9208 0.1242 0.1082; 0.8467 0.1169 0.3692; 0.9099 0.1216 0.6200; 0.8277 0.1349 0.8629; 0.8212 0.3505 0.1842; 0.9311 0.3530 0.4285; 0.8254 0.3578 0.6728; 0.9185 0.3642 0.9230; 0.8905 0.6105 0.1164; 0.8350 0.6242 0.3627; 0.9282 0.6327 0.6142; 0.8370 0.6335 0.8661; 0.8234 0.8499 0.1775; 0.9341 0.8505 0.4232; 0.8240 0.8578 0.6819; 0.9255 0.8642 0.9394"}}, "notes_on_the_results": {"doubts": ["In r²SCAN no saddle was found near the free path's top, so it has no value there."]}, "run_times": ["tighter r²SCAN+rVV10 relaxations of the phases in our DFT code, 15 runs (95 atoms): 71 to 335 s each on 8 vCPUs (AMD EPYC, Intel Xeon).", "one route's r²SCAN+rVV10 relaxations and elastic bands in our DFT code, with starts and steps from PET-MAD, 4 runs (95 atoms): 716 to 1,578 s each on 8 vCPUs (AMD EPYC).", "a search for paths with PET-MAD, and its r²SCAN+rVV10 saddles in our DFT code, 2 runs (95 atoms): 924 to 2,105 s each on 16 vCPUs (AMD EPYC).", "r²SCAN+rVV10 single points in our DFT code, with a search for lower electronic states and Bader charges (95 atoms): 1,247 s on 16 vCPUs (AMD EPYC).", "the phases, bands and saddle relaxed again in r²SCAN, in our DFT code, with steps from PET-MAD (95 atoms): 3,619 s on 8 vCPUs (AMD EPYC).", "tighter r²SCAN relaxations of the phases in our DFT code (95 atoms): 696 s on 8 vCPUs (Intel Xeon).", "r²SCAN single points in our DFT code, with a search for lower electronic states (95 atoms): 524 s on 16 vCPUs (Intel Xeon).", "the phases, bands and saddle relaxed again in PBEsol, in our DFT code, with steps from PET-MAD (95 atoms): 1,942 s on 8 vCPUs (AMD EPYC).", "tighter PBEsol relaxations of the phases in our DFT code (95 atoms): 1,484 s on 8 vCPUs (Intel Xeon).", "PBEsol single points in our DFT code, with a search for lower electronic states (95 atoms): 173 s on 16 vCPUs (AMD EPYC).", "the phases, bands and saddle relaxed again in LDA, in our DFT code, with steps from PET-MAD (95 atoms): 2,569 s on 8 vCPUs (AMD EPYC).", "tighter LDA relaxations of the phases in our DFT code (95 atoms): 1,453 s on 8 vCPUs (Intel Xeon).", "LDA single points in our DFT code, with a search for lower electronic states (95 atoms): 155 s on 16 vCPUs (AMD EPYC).", "HSE06 single points in our DFT code, with a search for lower electronic states (95 atoms): 92 s on one H200.", "r²SCAN+rVV10 single points in our DFT code, with a search for lower electronic states and Berry phases (95 atoms): 1,536 s on 16 vCPUs (AMD EPYC).", "r²SCAN single points in our DFT code, with a search for lower electronic states and Berry phases (95 atoms): 1,431 s on 16 vCPUs (AMD EPYC).", "PBEsol single points in our DFT code, with a search for lower electronic states and Berry phases (95 atoms): 463 s on 16 vCPUs (AMD EPYC).", "LDA single points in our DFT code, with a search for lower electronic states and Berry phases (95 atoms): 457 s on 16 vCPUs (Intel Xeon).", "r²SCAN+rVV10 single points in our DFT code, with a search for lower electronic states, 2 runs (95 atoms): 195 to 349 s each on 16 vCPUs (AMD EPYC, Intel Xeon Platinum 8375C).", "HSE06 single points in our DFT code, with a search for lower electronic states (95 atoms): 84 s on one H100."]}